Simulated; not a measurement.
{"formula": "TlCdF3", "space_group": "R3c", "property": "band gap", "method": {"name": "HSE06, without phonons or spin–orbit coupling, but for the values that name the coupling", "program": "dft"}, "notes": ["The change that spin–orbit coupling makes to the gap is from HSE06 made self-consistent with it.", "In our tests on five halides of Tl or Pb, HSE06's gap with the coupling was 0.4 to 1.0 eV narrower than the measured one.", "Coordinates of k are in the reciprocal axes of the conventional cell."], "values": {"band_gap_eV": 5.15, "gap_type": "direct", "valence_top_at": "zone-boundary point k = (0, 0.5, 1)", "conduction_bottom_at": "zone-boundary point k = (0, 0.5, 1)", "least_direct_gap_eV": 5.15, "band_gap_with_spin_orbit_eV": 5.01, "least_direct_gap_with_spin_orbit_eV": 5.01}, "structure": {"cell": {"a": 6.246, "c": 15.04}, "sites": [["Tl", "6a", 0, 0, 0], ["Cd", "6a", 0, 0, 0.2466], ["F", "18b", 0.1157, 0.338, 0.3269]], "relaxed_in": "r²SCAN", "starting_structure": "a calculated one from the Alexandria database"}, "ground_state": {"method": "r²SCAN", "program": "dft", "energy_above_hull_meV_per_atom": 0, "band_gap_eV": 4.39, "band_gap_with_spin_orbit_eV": 4.24, "magnetic_order": "none"}, "notes_on_the_results": {"on_the_method": {"known_error": "In our tests on ten ionic halides to which it gave 4 to 6 eV, HSE06 was 1.1 to 2.6 eV narrower than the measured band gap."}}, "run_times": {"this_property": ["HSE06 single point with band energies, 2 runs (10 atoms, 3×3×3 k-mesh): 12 s (bands at 1 k-point) and 17 s (bands at 3 k-points) on 16 vCPUs.", "HSE06+SOC single point with band energies (10 atoms, 3×3×3 k-mesh, bands at 1 k-point): 84 s on 16 vCPUs (Intel Xeon).", "Together these used 30 vCPU-minutes."]}}